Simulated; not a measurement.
{"formula": "Mg3Al2Si3O12", "space_group": "Ia-3d", "property": "point defect", "of": {"defect": "Mn on Mg's site"}, "method": {"name": "r²SCAN supercell at one k-point, searched from several starting structures in PBEsol, corrected for its size, and set against HSE06's band edges", "program": "VASP 6.6.1, with our DFT code for the band edges and the permittivity, and pydefect 0.10.1 for the correction", "known_error": "Twenty-nine levels of Ti to Cu, nearly all in tetrahedral semiconductors, were 0.2 eV from measured ones on average, but both in gaps of over 3.5 eV were 0.8 too high; formation energies were 0.5 eV off for Schottky and Frenkel pairs, nearly all in halides, and a like calculation of neutral oxygen vacancies was 0.8 eV off."}, "notes": ["The remaining notes are on the crystal's structure and ground state.", "The gap in r²SCAN is typically 20 to 30% too narrow, by our tests."], "caution": "Some of these results are doubtful; see the notes after them.", "structure": {"cell": {"a": 11.449}, "sites": [["Mg", "24c", 0.125, 0, 0.25], ["Al", "16a", 0, 0, 0], ["Si", "24d", 0.375, 0, 0.25], ["O", "96h", 0.033, 0.5506, 0.3467]], "relaxed_in": "r²SCAN", "starting_structure": "a measured one from the Crystallography Open Database"}, "values": {"host_band_gap_eV": 7.05, "stable_charges": [2, 1, 0], "transition_levels": [{"charges": "+2/+1", "above_valence_band_eV": 0.81, "below_conduction_band_eV": 6.25}, {"charges": "+1/0", "above_valence_band_eV": 2.13, "below_conduction_band_eV": 4.92}], "formation_energy_with_fermi_level_at_valence_band_top_eV": {"+2": -3.13, "+1": -2.33, "0": -0.2, "-1": 7.08}, "formation_energy_with_fermi_level_in_mid_gap_eV": -0.2, "growth_for_these_energies": {"favours_the_defect": "most", "chemical_potentials_from_elements_at_0_K_eV": {"Mn": -0.01, "Mg": -2.23}, "in_equilibrium_with": ["the phases into which the crystal would decompose, in its place", "solid MgAl₂O₄ from the Materials Project", "solid Al₂SiO₅ from the Materials Project", "solid MgSiO₃ from the Materials Project", "solid Mn₃Al₂Si₃O₁₂ from the Materials Project"]}, "unpaired_electrons": {"+2": 3, "+1": 4, "0": 5}, "capture_of_a_carrier": {"charge_before": 1, "captures": "electron", "zero_phonon_line_eV": 4.92, "relaxation_energy_eV": 1.56, "mean_phonon_energy_meV": 74, "huang_rhys_factor": 21.1, "classical_barrier_to_nonradiative_capture_eV": 1.81, "emission_peak_if_radiative_eV": 3.36, "emission_width_at_300_K_eV": 0.85}}, "ground_state": {"method": "r²SCAN", "program": "our DFT code", "energy_above_hull_meV_per_atom": 17, "magnetic_order": "none"}, "notes_on_the_results": {"notes": ["Its formation energy is below zero at every Fermi level, so either the crystal takes up this defect in bulk, or a competing phase that would limit it isn't listed.", "Charges from +5 to −1 were calculated, in a supercell of 80 atoms whose images lie 9.9 Å apart. There, at one mean-value k-point, away from Γ, VASP relaxed 44 defect structures with PBEsol, and then, with r²SCAN, the best at each charge that the defect held. A relaxation stops, often at its first step in the second functional, once it is predicted to gain under 4 meV more in the first or 8 meV in the second, and that gain is counted. One that runs out of steps may have up to 50 meV left. The size correction (after Kumagai and Oba) uses a static permittivity of 13.1.", "Aligned by the mean electrostatic potential, HSE06's valence-band top lies 0.89 eV below r²SCAN's, and its conduction-band bottom 0.14 eV above r²SCAN's, whose gap is 6.03 eV with the supercell's settings. Unless it is said below, a deep level stays put while those edges move, so its depth changes by that edge's shift.", "No negative state was found to be stable in the gap (though the crossing (0/−1) lies only 0.22 eV inside the conduction band).", "At a charge of +2, with three unpaired electrons and 92% of the atoms' spin on one Mn, it has 6 O at 1.91 to 2.19 Å, where Mg had 8 O at 2.20 to 2.34 Å (of which 2 O are now 2.77 Å away), and lies 0.4 Å off the site. At a charge of +1, with four unpaired electrons and 94% of the atoms' spin on one Mn, it has 7 O at 1.98 to 2.52 Å, where Mg had 8 O at 2.20 to 2.34 Å (of which 1 O is now 2.55 Å away). At a charge of 0, with five unpaired electrons and 95% of the atoms' spin on one Mn, it has 8 O at 2.23 to 2.36 Å, where Mg had 8 O at 2.20 to 2.34 Å.", "These energies put the crystal 17 meV per atom above its competing phases of other formulas, which is within the functional's error, so it is taken as level with them, which narrows the chemical potentials' range or fixes them.", "At a charge of +1 the defect can capture an electron from the conduction-band bottom, which frees 4.92 eV. The atoms then move, by 2.4 amu^½ Å in mass-weighted distance, and give 1.56 eV to phonons, so the emission peaks at 3.36 eV. Of that relaxation, 0.56 eV is the correction for the cell's size, mostly for the ions' polarisation beyond it. The motion and its forces are only those within the cell. By the forces that set off that motion, the phonons' mean energy is 74 meV, and so the Huang–Rhys factor is 21. That makes the band 0.80 eV wide at half its height in the cold, and 0.85 eV at 300 K. The two states' parabolas cross 1.8 eV up, which is the classical barrier to capture without light. Any error in HSE06's gap passes into these energies. Stiff modes rule the phonons' mean energy, so the Huang–Rhys factor is a lower bound. This isn't the light of a transition within Mn's own d or f shells, which wasn't calculated. In our tests in GaN, this method's emission peaks were 0.15 to 0.9 eV too low.", "At a charge of +3 and −1 at least one starting structure didn't settle, or rearranged the whole cell, and is left out. Where Mn has a partly filled d or f shell, its levels are less sure, since r²SCAN misplaces such a shell.", "With the Fermi level at the valence-band top, the formation energy is −1.54 eV at a charge of +3. By these runs that charge is never stable, and in a larger cell the defect may not keep it.", "O₂ is taken as no richer than at 1000 K and 1 bar, and all else is at 0 K. With the Fermi level less than 2.33 eV above the valence-band top its energy is below zero, so it would form until it had pushed the Fermi level back.", "The level (+2/+1) lies inside r²SCAN's own valence band, and would leave the gap if it moved with that edge to HSE06's. By this method, the last hole at a charge of +2 is bound hardly more deeply, if at all, than one that traps itself in the perfect crystal, which gains 1.09 eV with its self-interaction avoided. So it may belong or pass to the host, and that charge may not be stable. Only the nearest neighbours are listed, so longer bonds may be left out. HSE06 often makes so wide a gap too narrow, by a few tenths of an eV or, in the widest, by over 2 eV, so levels may lie further from one edge or both than is given, and one just inside the true gap may be missed. The edges' error also passes into the formation energies of charged states, and of those with a shallow or localised carrier."]}, "run_times": {"this_property": ["Our DFT code, r²SCAN single point (80 atoms, 3×3×3 k-mesh): 8 s on 16 vCPUs (AMD EPYC).", "Our DFT code, HSE06 single point (80 atoms, 2×2×2 k-mesh): 2.9 min on 16 vCPUs (AMD EPYC).", "Our DFT code, r²SCAN single point with band energies (80 atoms, 3×3×3 k-mesh, bands at 4 k-points): 12 s on 16 vCPUs (AMD EPYC).", "Our DFT code, r²SCAN DFPT Γ-point phonons, permittivity and Born charges with their ground state (80 atoms, 3×3×3 k-mesh, further k-points of its own for the field's response): 2.5 min on 16 vCPUs (AMD EPYC).", "pydefect, finite-size charge corrections, 42 runs: 2 to 6 s each on 4 vCPUs (AMD EPYC), summing to 93 s.", "Its runs, timed or not, include those on the perfect crystal, and any on an element, but not those behind its hull of competing phases."]}}